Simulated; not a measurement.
{"formula": "LaCr(AsO4)2", "space_group": "P-3m1", "property": "electric field gradients and quadrupole couplings", "method": {"name": "r²SCAN+U (U = 1 eV on Cr)", "program": "dft", "known_error": "In our tests on 74 crystals, none a known magnet or with a U, 83 quadrupole couplings lay typically 10% from the measured ones, but small ones can be far off, and in four salts with nearly degenerate d orbitals Fe's Mössbauer splittings were mostly 1.6 to 3 times too large."}, "notes": ["The gradients are for atoms at rest. Vzz is the tensor's principal value of largest size. A coupling is the size of eQVzz/h, for the isotope's tabulated quadrupole moment Q (Stone, IAEA, INDC(NDS)-0833, 2021). A site's number counts its element's sites in the structure's order.", "The gradients are those of the magnetic state, whose order, uneven filling of the orbitals or slight distortion can give a site a gradient or an asymmetry that the structure's symmetry forbids. Where it makes a site's atoms differ, the largest is given. An NQR line leaves out the hyperfine field of that order, which would split it.", "The remaining notes are on the crystal's structure and ground state.", "In our tests on oxides, the gap in r²SCAN with a U missed measured ones by 0.5 eV on average, and was about as often too wide as too narrow.", "r²SCAN+U can choose the wrong magnetic order, or give one to a crystal that really has none."], "values": {"sites": {"La": {"Vzz_1e21_V_per_m2": -24.9, "asymmetry": 0.0, "isotope": "139La", "quadrupole_coupling_size_MHz": 124, "highest_NQR_line_MHz": 26.6}, "Cr": {"Vzz_1e21_V_per_m2": -0.99, "asymmetry": 0.05, "isotope": "53Cr", "quadrupole_coupling_size_MHz": 3.6, "highest_NQR_line_MHz": 1.8}, "As": {"Vzz_1e21_V_per_m2": -5.0, "asymmetry": 0.0, "Vzz_axis": "along c (towards a neighbouring O)", "isotope": "75As", "quadrupole_coupling_size_MHz": 37.6, "highest_NQR_line_MHz": 18.8}, "O1": {"Vzz_1e21_V_per_m2": 12.2, "asymmetry": 0.0, "isotope": "17O", "quadrupole_coupling_size_MHz": 7.54, "highest_NQR_line_MHz": 2.26}, "O2": {"Vzz_1e21_V_per_m2": 13.1, "asymmetry": 0.39, "isotope": "17O", "quadrupole_coupling_size_MHz": 8.12, "highest_NQR_line_MHz": 2.37}}}, "structure": {"cell": {"a": 5.335, "c": 6.779}, "sites": [["La", "1a", 0, 0, 0], ["Cr", "1b", 0, 0, 0.5], ["As", "2d", "1/3", "2/3", 0.2378], ["O", "2d", "1/3", "2/3", 0.9915], ["O", "6i", 0.1593, 0.8407, 0.3086]], "relaxed_in": "r²SCAN+U (U = 1 eV on Cr)", "starting_structure": "a calculated one from the Alexandria database"}, "ground_state": {"method": "r²SCAN+U", "program": "dft", "energy_above_hull_meV_per_atom": 90, "magnetic_order": "antiferromagnetic"}, "notes_on_the_results": {"notes": ["By Löwdin's projections, As's p orbital along the axis of Vzz holds 0.66 electrons, and the two across it 0.66 each on average. These counts move charge from anions to cations, so they compare only between sites with like neighbours, and to about 0.03 electron. In our tests an imbalance of under 0.2 electron followed the gradient poorly."]}, "run_times": {"this_property": ["r²SCAN+U single point with electric field gradients (24 atoms, 144 k-points, spin-polarised): 25 s on 16 vCPUs (AMD EPYC).", "r²SCAN+U single point (24 atoms, 144 k-points, spin-polarised): 32 s on 16 vCPUs (AMD EPYC).", "Together these used 15 vCPU-minutes."]}}